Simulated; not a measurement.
{"formula": "Tl3Pu2HfSe6", "space_group": "C2/m", "property": "magnetic ground state among collinear orders", "method": {"name": "r²SCAN+rVV10", "program": "dft", "known_error": "On compounds of Ce, Yb and the actinides in our tests, it told rightly whether a magnet has a net moment or is an antiferromagnet in 29 of 41, and gave moments to 30 of 43 that have no magnetic order."}, "notes": ["The moments are spins alone, and a site's is that within a sphere whose radius is about 0.4 of its atom's shortest bond.", "A label such as Se1 counts that element's sites, in the structure's order.", "The values with spin–orbit coupling rest on a further run, with no atom moved and the spins started along c. All the others leave it out. A small change in an actinide's spin doesn't show that the coupling matters little.", "The polarisation is averaged over about 0.1 eV.", "A partly filled 5f shell has several states in r²SCAN, and a calculation can end in one that is up to 0.1 eV per atom above the lowest, with another gap and another ranking of the magnetic orders. In our tests, r²SCAN's volumes for metals with moments on plutonium ran from 6% too small to 10% too large.", "The moments on plutonium are the spins alone, without the orbital moment, which opposes the spin and is usually as large or larger. The real moments on plutonium, and their order, may be quite different, and in many such metals they vanish. With five 5f electrons plutonium's real moment is about 1 μB at most, and with six it is zero, so a larger spin here doesn't mean a larger real moment.", "r²SCAN+rVV10 can give a metal moments that are too large, or that the real one lacks, and can choose the wrong order."], "caution": "Some of these results are doubtful; see the notes after them.", "structure": {"cell": {"a": 7.168, "b": 12.445, "c": 7.993, "beta": 107.4}, "sites": [["Tl", "2a", 0, 0, 0], ["Tl", "4g", 0, 0.3263, 0], ["Pu", "4h", 0, 0.1651, 0.5], ["Hf", "2d", 0, 0.5, 0.5], ["Se", "4i", 0.263, 0, 0.7115], ["Se", "8j", 0.2214, 0.3462, 0.7024]], "relaxed_in": "r²SCAN+rVV10", "starting_structure": "a calculated one from the Alexandria database"}, "values": {"magnetic_order": "ferromagnetic", "kind_of_order_is_decided_in_this_method": false, "net_moment_μB_per_formula_unit": 11.0, "magnetisation_T": 0.38, "site_moments_μB": {"Pu": 5.06, "Hf": 0.1, "Se1": -0.04, "Se2": -0.04}, "spin_polarisation_at_fermi_level_percent": 100, "whole_band_gap_of_the_insulating_spin_eV": 1.65, "with_spin_orbit": {"sizes_of_spin_moments_μB": {"Pu": 4.84}, "net_spin_moment_μB_per_formula_unit": 10.65}, "without_it_on_the_same_k_points": {"sizes_of_spin_moments_μB": {"Pu": 5.06}, "net_spin_moment_μB_per_formula_unit": 11.0}, "list_of_orders": [{"order": "spins opposed in none of the Pu–Pu pairs at 4.11 Å, none at 4.16 Å and all at 7.99 Å", "energy_meV_per_magnetic_atom": -0.5}, {"order": "parallel spins", "energy_meV_per_magnetic_atom": 0}, {"order": "spins opposed in all of the Pu–Pu pairs at 4.11 Å, none at 4.16 Å and all at 7.99 Å", "energy_meV_per_magnetic_atom": 21}, {"order": "spins opposed in all of the Pu–Pu pairs at 4.11 Å, half at 4.16 Å and all at 7.99 Å", "energy_meV_per_magnetic_atom": 21}]}, "ground_state": {"method": "r²SCAN+rVV10", "program": "dft", "energy_above_hull_meV_per_atom": 31}, "notes_on_the_results": {"notes": ["By their coarse meshes of k-points, the list's energies can be several meV off.", "The magnetic order is undecided, since the lowest states are too close to rank with confidence. One of them has opposed spins and no net moment, and the values are for another.", "This is the lowest state found from 12 collinear starts. The list's distances and energies, per Pu, are from rougher runs with fewer k-points, on the structure relaxed from parallel spins. With the full k-points, and relaxed only where that promised a gain, the best other state lies 0.8 meV per Pu higher. The list leaves out further states, from +22 up.", "It is a half-metal, with its gap in the minority spin. DFT can miss strong correlation in the 5f bands of plutonium, so the real states at the Fermi level may be quite different."]}}